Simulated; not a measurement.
{"formula": "Nb2TeO8", "space_group": "C2/m", "property": "infrared spectrum", "method": {"name": "r²SCAN, from the harmonic vibrations at Γ and the Born charges", "program": "dft", "known_error": "In our tests of r²SCAN on 200 measured infrared and Raman lines of 41 crystals, half of the frequencies were within 1.6% and nine in ten within 7%, soft ones worst, but no intensity was compared with a measurement."}, "notes": ["By symmetry, the optical modes are 9Ag + 6Bg, seen in Raman spectra alone; and 6Au + 9Bu, seen in infrared spectra alone.", "Only a few kinds of bond are examined in naming a mode's motion, so it may also stretch others.", "The lines are at their harmonic, transverse frequencies. Stability away from Γ wasn't calculated. Intensities are areas, averaged over directions and for a mole of the formula as it's written. A relative one has the largest as 100, and is null where symmetry forbids the line. Brackets give the direction of the field that is absorbed. Only the main shares of the kinetic energy are given.", "The values leave out spin–orbit coupling.", "The remaining notes are on the crystal's structure and ground state.", "The gap in r²SCAN is typically 20 to 30% too narrow, by our tests."], "caution": "Some of these results are doubtful; see the notes after them.", "structure": {"cell": {"a": 9.078, "b": 6.009, "c": 5.755, "beta": 96.58}, "sites": [["Nb", "4i", 0.3725, 0, 0.3023], ["Te", "2a", 0, 0, 0], ["O", "4i", 0.1589, 0, 0.2449], ["O", "4i", 0.3928, 0, 0.6188], ["O", "8j", 0.1013, 0.2223, 0.8427]], "relaxed_in": "r²SCAN", "starting_structure": "a calculated one from the Alexandria database"}, "values": {"infrared_active_lines": 15, "strongest_line_cm-1": 744, "its_intensity_km_per_mol": 3746, "total_intensity_km_per_mol": 14379, "highest_polar_longitudinal_frequency_cm-1": 952, "lines": [{"frequency_cm-1": 10, "symmetry": "Bg", "relative_intensity": null, "raman_active": true, "kinetic_energy": "O 86%"}, {"frequency_cm-1": 159, "symmetry": "Ag", "relative_intensity": null, "raman_active": true, "kinetic_energy": "Nb 51%, O 49%"}, {"frequency_cm-1": 183, "symmetry": "Bu (⊥ b)", "relative_intensity": 7, "raman_active": false, "kinetic_energy": "O 41%, Nb 33%, Te 25%"}, {"frequency_cm-1": 189, "symmetry": "Au (∥ b)", "relative_intensity": 0, "raman_active": false, "kinetic_energy": "O 93%"}, {"frequency_cm-1": 193, "symmetry": "Bg", "relative_intensity": null, "raman_active": true, "kinetic_energy": "O 99%"}, {"frequency_cm-1": 210, "symmetry": "Bg", "relative_intensity": null, "raman_active": true, "kinetic_energy": "O 86%"}, {"frequency_cm-1": 217, "symmetry": "Bu (⊥ b)", "relative_intensity": 11, "raman_active": false, "kinetic_energy": "O 39%, Nb 37%, Te 24%"}, {"frequency_cm-1": 239, "symmetry": "Au (∥ b)", "relative_intensity": 0, "raman_active": false, "kinetic_energy": "O 84%"}, {"frequency_cm-1": 242, "symmetry": "Ag", "relative_intensity": null, "raman_active": true, "kinetic_energy": "Nb 58%, O 42%"}, {"frequency_cm-1": 260, "symmetry": "Bu (⊥ b)", "relative_intensity": 45, "raman_active": false, "kinetic_energy": "O 82%"}, {"frequency_cm-1": 267, "symmetry": "Ag", "relative_intensity": null, "raman_active": true, "kinetic_energy": "Nb 55%, O 45%"}, {"frequency_cm-1": 285, "symmetry": "Au (∥ b)", "relative_intensity": 35, "raman_active": false, "kinetic_energy": "O 77%, Te 20%"}, {"frequency_cm-1": 306, "symmetry": "Bg", "relative_intensity": null, "raman_active": true, "kinetic_energy": "Nb 54%, O 46%"}, {"frequency_cm-1": 354, "symmetry": "Bu (⊥ b)", "relative_intensity": 20, "raman_active": false, "kinetic_energy": "O 68%, Te 31%"}, {"frequency_cm-1": 363, "symmetry": "Au (∥ b)", "relative_intensity": 2, "raman_active": false, "kinetic_energy": "O 100%"}, {"frequency_cm-1": 368, "symmetry": "Ag", "relative_intensity": null, "raman_active": true, "kinetic_energy": "O 96%"}, {"frequency_cm-1": 405, "symmetry": "Bu (⊥ b)", "relative_intensity": 14, "raman_active": false, "kinetic_energy": "O 70%, Te 27%"}, {"frequency_cm-1": 409, "symmetry": "Au (∥ b)", "relative_intensity": 0, "raman_active": false, "kinetic_energy": "Nb 43%, Te 31%, O 26%"}, {"frequency_cm-1": 419, "symmetry": "Bg", "relative_intensity": null, "raman_active": true, "kinetic_energy": "O 90%"}, {"frequency_cm-1": 438, "symmetry": "Ag", "relative_intensity": null, "raman_active": true, "kinetic_energy": "O 92%"}, {"frequency_cm-1": 459, "symmetry": "Bu (⊥ b)", "relative_intensity": 8, "raman_active": false, "kinetic_energy": "O 65%, Te 19%, Nb 16%"}, {"frequency_cm-1": 508, "symmetry": "Ag", "relative_intensity": null, "raman_active": true, "kinetic_energy": "O 93%", "motion": "stretches Nb–O"}, {"frequency_cm-1": 633, "symmetry": "Ag", "relative_intensity": null, "raman_active": true, "kinetic_energy": "O 98%", "motion": "stretches Nb–O and Te–O"}, {"frequency_cm-1": 667, "symmetry": "Bg", "relative_intensity": null, "raman_active": true, "kinetic_energy": "O 92%", "motion": "stretches Nb–O and Te–O"}, {"frequency_cm-1": 707, "symmetry": "Bu (⊥ b)", "relative_intensity": 74, "raman_active": false, "kinetic_energy": "O 95%", "motion": "stretches Te–O and Nb–O"}, {"frequency_cm-1": 744, "symmetry": "Au (∥ b)", "relative_intensity": 100, "raman_active": false, "kinetic_energy": "O 92%", "motion": "stretches Nb–O and Te–O"}, {"frequency_cm-1": 747, "symmetry": "Bu (⊥ b)", "relative_intensity": 64, "raman_active": false, "kinetic_energy": "O 85%, Nb 15%", "motion": "stretches Nb–O"}, {"frequency_cm-1": 776, "symmetry": "Ag", "relative_intensity": null, "raman_active": true, "kinetic_energy": "O 86%", "motion": "stretches Nb–O"}, {"frequency_cm-1": 913, "symmetry": "Bu (⊥ b)", "relative_intensity": 4, "raman_active": false, "kinetic_energy": "O 96%", "motion": "stretches Nb–O and Te–O"}, {"frequency_cm-1": 941, "symmetry": "Ag", "relative_intensity": null, "raman_active": true, "kinetic_energy": "O 98%", "motion": "stretches Nb–O and Te–O"}]}, "ground_state": {"method": "r²SCAN", "program": "dft", "energy_above_hull_meV_per_atom": 65, "magnetic_order": "none"}, "notes_on_the_results": {"notes": ["The Born charges, as means over directions and each element's atoms, are 5.38 for Nb, 7.29 for Te and −2.26 for O. A line's dipole needn't follow from the mean Born charges, since their principal values run from 4.14 to 6.90 for Nb and from −4.86 to −0.61 for O.", "The lowest vibration at Γ, at 10 cm⁻¹, is too near zero to tell whether the crystal would distort."]}, "run_times": {"this_property": ["r²SCAN DFPT Γ-point phonons, permittivity and Born charges with their ground state (11 atoms, 5×5×5 k-mesh, further k-points of its own for the field's response): 40 s on 16 vCPUs (Intel Xeon)."]}}